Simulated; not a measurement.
{"formula": "BaZnBe2(BO3)2F2", "space_group": "P-3", "property": "relaxed structure and formation energy", "method": {"name": "r²SCAN", "program": "dft", "known_error": "On oxides and halides in our tests, it missed measured formation enthalpies by 0.07 eV per atom and volumes by 1% on average. Its competing phases and elements may have used any of our builds. Put on one zero, their energies agreed within 0.13 meV per atom in nine of ten, but about one magnetic run in fifty ended in another state."}, "notes": ["A learned potential took the relaxation's first steps, and DFT finished it. No distortion of lower symmetry was looked for, except any that an order of spins or orbitals brings, so the crystal may be unstable against one.", "The hull is built from a list of measured and predicted phases of these elements, in the same method. Most of those were relaxed by a learned potential and then loosely by DFT, which in a few left the potential's cell as it was.", "Our list of phases has no other structure of this formula, so none was compared.", "The gap in r²SCAN is typically 20 to 30% too narrow, by our tests."], "values": {"formation_energy_eV_per_atom": -2.946, "energy_above_hull_meV_per_atom": 0, "cohesive_energy_eV_per_atom": 5.97, "band_gap_eV": 5.95, "gap_is_direct": false, "least_direct_gap_eV": 6.2, "density_g_per_cm3": 4.44, "volume_Å3_per_atom": 10.05, "magnetic_order": "none", "dimensions_of_bonding": 3, "is_polar": false, "nearest_neighbours_Å": {"B–O": 1.38, "Be–F": 1.62, "Be–O": 1.62, "Zn–O": 2.13, "Ba–F": 2.7}, "neighbours": {"Ba": "6 F at 2.70 Å and 6 O at 3.02 Å", "Zn": "6 O at 2.13 Å [ZnO₆ octahedron, angles 85 to 95°]", "Be": "3 O at 1.62 Å and 1 F at 1.62 Å [BeO₃F tetrahedron, angles 104 to 114°]", "B": "3 O at 1.38 Å", "O": "1 B at 1.38 Å, 1 Be at 1.62 Å, 1 Zn at 2.13 Å and 1 Ba at 3.02 Å", "F": "1 Be at 1.62 Å and 3 Ba at 2.70 Å"}, "shortest_distances_of_other_pairs_Å": {"Zn–Be": 3.17, "Ba–Be": 3.4, "Ba–Zn": 3.84}, "lowest_mixture_of_other_formulas": [{"formula": "Zn4B6O13", "space_group": "I-43m", "share_of_atoms": 0.411, "formation_energy_eV_per_atom": -2.308, "structure_is_from": "the Materials Project"}, {"formula": "BeO", "space_group": "P6_3mc", "share_of_atoms": 0.179, "formation_energy_eV_per_atom": -2.978, "structure_is_from": "the Materials Project"}, {"formula": "BaBe2(BO3)F3", "space_group": "P6_3", "share_of_atoms": 0.179, "formation_energy_eV_per_atom": -3.37}, {"formula": "BaF2", "space_group": "Fm-3m", "share_of_atoms": 0.134, "formation_energy_eV_per_atom": -4.183, "structure_is_from": "the Materials Project"}, {"formula": "BaBe2(BO3)2", "space_group": "Fddd", "share_of_atoms": 0.098, "formation_energy_eV_per_atom": -2.952, "structure_is_from": "the Materials Project"}], "energy_above_that_mixture_meV_per_atom": -14}, "structure": {"cell": {"a": 4.598, "c": 7.686}, "sites": [["Ba", "1a", 0, 0, 0], ["Zn", "1b", 0, 0, 0.5], ["Be", "2d", "1/3", "2/3", 0.2758], ["B", "2d", "1/3", "2/3", 0.6715], ["O", "6g", 0.0263, 0.375, 0.6719], ["F", "2d", "1/3", "2/3", 0.0652]], "relaxed_in": "r²SCAN", "before_relaxation": {"source": "a calculated one from the Open Quantum Materials Database", "space_group": "P-3", "cell": {"a": 4.599, "c": 7.597}, "sites": [["Ba", "1a", 0, 0, 0], ["Zn", "1b", 0, 0, 0.5], ["Be", "2d", "1/3", "2/3", 0.275], ["B", "2d", "1/3", "2/3", 0.6727], ["O", "6g", 0.0256, 0.3741, 0.6731], ["F", "2d", "1/3", "2/3", 0.0612]]}}, "notes_on_the_results": {"notes": ["Through its 6 O and 6 F, Ba shares faces with 2 Zn, edges with 6 Ba and 6 Be, and corners with 6 B. Through its 6 O, Zn shares faces with 2 Ba, and corners with 6 Be and 6 B. Through its 3 O and 1 F, Be shares edges with 3 Ba, and corners with 3 Zn and 3 B. Through its 3 O, B shares corners with 3 Ba, 3 Zn and 3 Be.", "The formation energy is relative to bcc Ba, hcp Zn, hcp Be, α-rhombohedral B, O₂ molecules and F₂ molecules.", "No moments survive from a start with parallel spins.", "The band gap is indirect, from L to Γ. The least direct gap lies at Γ."]}, "run_times": {"relaxation_and_ground_state": ["The learned potential PET-MAD, first guess at the structure, which DFT may not use (14 atoms): 12 s on 4 vCPUs (AMD EPYC).", "r²SCAN single point, 2 runs (14 atoms): 14 s (75 k-points, spin-polarised) and 16 s (320 k-points) on 4 vCPUs (AMD EPYC).", "r²SCAN relaxation (14 atoms, 75 k-points, 6 steps): 14 s on 4 vCPUs (AMD EPYC).", "r²SCAN single point with band energies, 2 runs (14 atoms, 75 k-points): 12 s (bands at 41 k-points) and 15 s (bands at 99 k-points) on 4 vCPUs (AMD EPYC).", "Together these used 5.5 vCPU-minutes."]}}